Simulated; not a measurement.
{"formula": "Sr3Rh2Zn", "space_group": "R-3c", "property": "orbital make-up of the electronic states", "method": {"name": "r²SCAN, with Löwdin's projections of the states", "program": "our DFT code", "known_error": "In our tests on 61 crystals, our DFT code and VASP agreed within 0.05 eV on a centre and 1 point on a share nine times in ten, but another choice of orbitals often changes a share by 10 to 60% of itself, and typically moves a centre by 0.1 eV, or by 0.3 for an early metal's d and 0.7 for a metal's p."}, "notes": ["Our DFT code projects the states on free atoms' orbitals, made orthogonal by Löwdin's method, and our own script averages over energy, so counts and shares are approximate.", "A shell's centre is the mean energy of the middle 80% of its filled states, over all its element's atoms, and its marks are the means around their 10% and 90% points. Its count includes its share of the bonds, so a formally empty shell has one too.", "In our tests against measurement (in arXiv:1505.05245 and arXiv:2007.11150), r²SCAN put the d states of Zn and Cd 1.6 to 3.2 eV too high.", "Energies are from the Fermi level, and states are counted down to −12 eV, or −17 for Zn 3d. A shell may have gaps between its marks, so its centre is a mean and needn't be a level. Weight in a distant band can pull a mark far out, and the centre too.", "Densities of states are of both spins, and are converged to about 5%, except beside narrow peaks and in dips. Those at the Fermi level are averaged over about 0.1 eV, so beside a steep edge they take in its tail.", "The rest of the states lies in shells that aren't named, such as most elements' outer s, or in no orbital, as between the atoms. Most metals' empty p shells aren't projected on, so their neighbours' counts and shares take in part of that weight.", "The empty d shell of Sr is projected on for the shares, and not for the counts.", "The d shell of Sr is wide enough to take in part of the neighbours' states, so its weight at the Fermi level can be too high."], "structure": {"cell": {"a": 8.779, "c": 14.918}, "sites": [["Sr", "18e", 0.3198, 0, 0.25], ["Rh", "12c", 0, 0, 0.1628], ["Zn", "6b", 0, 0, 0]], "relaxed_in": "r²SCAN", "starting_structure": "a calculated one from the Alexandria database"}, "values": {"filled_shells": {"Rh 4d": {"electrons_per_atom": 9.0, "centre_eV": -1.68, "lower_mark_eV": -2.6, "upper_mark_eV": -0.9}, "Zn 3d": {"electrons_per_atom": 10.0, "centre_eV": -7.17, "lower_mark_eV": -7.3, "upper_mark_eV": -7.1}}, "states_at_the_fermi_level_per_eV_per_atom": 0.33, "mean_states_per_eV_per_atom_in_ranges_from_the_fermi_level": {"−1.5 to 0 eV": 1.3, "−0.3 to 0 eV": 0.39, "0 to 0.3 eV": 0.41, "0 to 1.5 eV": 0.54}, "shares_at_the_fermi_level_percent": {"Sr 4d": 45, "Rh 4d": 26, "the rest": 29}, "states_at_the_fermi_level_per_eV_per_atom_of_its_element": {"Sr 4d": 0.29, "Rh 4d": 0.25, "Zn 3d": 0.008}}, "ground_state": {"method": "r²SCAN", "program": "our DFT code", "energy_above_hull_meV_per_atom": 42, "magnetic_order": "none"}, "notes_on_the_results": {"notes": ["Within 1.5 eV of the Fermi level the density of states, per eV and atom and averaged over about 0.1 eV, is highest (3.76) at −1.30 eV. It stays above half of that from −1.53 to −1.12 eV, which reaches beyond those 1.5 eV. Within 1.5 eV of the Fermi level it is lowest (0.22) at +0.05 eV."]}, "run_times": {"this_property": ["Our DFT code, r²SCAN single point with density of states, 2 runs (12 atoms, 6×6×6 k-mesh, 10×10×10 k-mesh for the density of states): 30 to 33 s each on 16 vCPUs (AMD EPYC).", "Of these, the runs added for the analysis of the shells (methods run: r²SCAN) used 8.0 vCPU-minutes.", "Of these, the runs added for the analysis of the Fermi level (methods run: r²SCAN) used 8.8 vCPU-minutes.", "A calculation may also rest on runs that weren't added for it."]}}